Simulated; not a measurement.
{"formula": "Ba3(BO3)P", "space_group": "P6_3/mmc", "property": "point defect", "of": {"defect": "P on B's site"}, "method": {"name": "r²SCAN supercell at one k-point, searched from several starting structures in PBEsol, corrected for its size, and set against HSE06's band edges", "program": "VASP 6.6.1, with our DFT code for the band edges and the permittivity, and pydefect 0.10.1 for the correction", "known_error": "This sort of defect wasn't checked systematically, but donors' levels deeper than 0.1 eV were 0.4 eV from measured ones on average, and anion vacancies' 0.6 eV; formation energies were 0.5 eV off for Schottky and Frenkel pairs, nearly all in halides, and a like calculation of neutral oxygen vacancies was 0.8 eV off."}, "notes": ["Charges from +2 to 0 were calculated, in a supercell of 48 atoms whose images lie 9.6 Å apart. There, at one mean-value k-point, away from Γ, VASP relaxed nine defect structures with PBEsol, and then, with r²SCAN, the best at each charge that the defect held. A relaxation stops, often at its first step in the second functional, once it is predicted to gain under 4 meV more in the first or 8 meV in the second, and that gain is counted. One that runs out of steps may have up to 50 meV left. The size correction (after Kumagai and Oba) uses a static permittivity of 14.5 to 15.4 by axis.", "O₂ is taken as no richer than at 1000 K and 1 bar, and all else is at 0 K.", "The remaining notes are on the crystal's structure and ground state.", "The gap in r²SCAN is typically 20 to 30% too narrow, by our tests."], "caution": "Some of these results are doubtful; see the notes after them.", "structure": {"cell": {"a": 5.515, "c": 13.615}, "sites": [["Ba", "2b", 0, 0, 0.25], ["Ba", "4f", "1/3", "2/3", 0.5989], ["B", "2c", "1/3", "2/3", 0.25], ["P", "2a", 0, 0, 0], ["O", "6h", 0.4785, 0.957, 0.25]], "relaxed_in": "r²SCAN", "starting_structure": "a measured one from the Crystallography Open Database"}, "values": {"host_band_gap_eV": 2.27, "stable_charges": [0], "further_charges_may_be_stable": true, "transition_levels": [], "formation_energy_with_fermi_level_at_valence_band_top_eV": {"+1": 1.08, "0": 0.71}, "formation_energy_with_fermi_level_in_mid_gap_eV": 0.71, "growth_for_these_energies": {"favours_the_defect": "most", "chemical_potentials_from_elements_at_0_K_eV": {"P": -1.36, "B": -2.08}, "in_equilibrium_with": ["solid Ba₅P₄ from the Materials Project", "solid Ba₄P₂O from the Materials Project", "solid Ba₃(PO₄)₂ from the Materials Project"]}, "opposite_growth": {"chemical_potentials_from_elements_at_0_K_eV": {"P": -2.93, "B": -0.54}, "in_equilibrium_with": ["solid Ba₃(BO₃)₂ from our own calculations", "solid BaB₆ from the Materials Project", "solid BaO from the Materials Project"], "adds_to_formation_energy_eV": 3.11}}, "ground_state": {"method": "r²SCAN", "program": "our DFT code", "energy_above_hull_meV_per_atom": 0, "magnetic_order": "none"}, "notes_on_the_results": {"notes": ["Aligned by the mean electrostatic potential, HSE06's valence-band top lies 0.34 eV below r²SCAN's, and its conduction-band bottom 0.21 eV above r²SCAN's, whose gap is 1.73 eV with the supercell's settings. Unless it is said below, a deep level stays put while those edges move, so its depth changes by that edge's shift.", "The defect is neutral at every Fermi level, with no level in the gap. No positive state was found to be stable in the gap (though the crossing (+1/0) lies only 0.38 eV inside the valence band).", "At a charge of 0, it has 3 O at 1.58 Å, where B had 3 O at 1.39 Å, and lies 0.7 Å off the site.", "At a charge of +2 it or the atoms near it can rearrange, but the best such structure that was found misses being stable by 0.50 eV where it comes nearest: it has 3 O at 1.57 Å, where B had 3 O at 1.39 Å, and lies 0.7 Å off the site.", "No run was made at a negative charge, since the search stops where PBEsol shows no level of the defect's own for more electrons, so such a state isn't ruled out.", "These numbers aren't settled, and are only for information. With the Fermi level at the valence-band top, the formation energy came out at 1.21 eV at a charge of +2.", "At a charge of +1, where it isn't stable, the last carriers may be the band's own, which only so small a cell holds near the defect. Only the nearest neighbours are listed, so longer bonds may be left out."]}, "run_times": {"this_property": ["Our DFT code, r²SCAN single point (16 atoms, 32 k-points): 7 s on 4 vCPUs (AMD EPYC).", "Our DFT code, HSE06 single point with band energies (16 atoms, 32 k-points, bands at 1 k-point): 40 s on 16 vCPUs (AMD EPYC).", "Our DFT code, r²SCAN single point with band energies (16 atoms, 81 k-points, bands at 4 k-points): 11 s on 4 vCPUs (AMD EPYC).", "Our DFT code, r²SCAN DFPT Γ-point phonons, permittivity and Born charges with their ground state (16 atoms, 50 k-points, further k-points of its own for the field's response): 51 s on 16 vCPUs (AMD EPYC).", "pydefect, finite-size charge corrections, 8 runs: 2 s each on 4 vCPUs, summing to 16 s.", "Its runs, timed or not, include those on the perfect crystal, and any on an element, but not those behind its hull of competing phases."]}}